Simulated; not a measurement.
{"formula": "Mg6In5", "space_group": "Cmmm", "property": "optical response and colour of a metal", "method": {"name": "r²SCAN", "program": "dft", "known_error": "In our tests on 21 metals, its reflectance near 633 nm missed the measured one by 4 percentage points in the median, but by 19 to 28 in copper, TiN and AuAl₂, and in an earlier test by 38 in VN."}, "notes": ["The spectrum is that of independent particles, without local fields or spin–orbit coupling. The free electrons' damping isn't calculated, but taken as 0.1 eV. The transitions between bands are smeared by 0.1 eV, and their lifetimes, which would smooth peaks and dips, are left out.", "A reflectance is a flat surface's at normal incidence, and the colour is that of its mirror reflection in daylight. They and ε are means over polarisations. The film is free-standing and has that mean ε, and the sunlight is AM1.5G. The sphere is far smaller than the wavelength, and a value for a range is a mean over photon energy.", "The lowest plasmon is taken as the first energy at which ε₁ rises through zero with an ε₂ under 2, or under 5 if that zero is sharp. The strongest peak of energy loss can lie far higher. Over 8 eV ε₁ often grazes zero, so the plasmon can be many eV wide, and another zero could have counted. Its energy hasn't been tested against measurement."], "structure": {"cell": {"a": 4.543, "b": 13.572, "c": 8.518}, "sites": [["Mg", "4k", 0, 0, 0.2671], ["Mg", "8n", 0, 0.3347, 0.2564], ["In", "2b", 0.5, 0, 0], ["In", "4i", 0, 0.1681, 0], ["In", "4j", 0, 0.1669, 0.5]], "relaxed_in": "r²SCAN", "starting_structure": "a calculated one from the Alexandria database"}, "values": {"unscreened_plasma_energy_of_free_electrons_eV": 6.42, "least_unscreened_plasma_energy_over_polarisations_eV": 5.99, "polarisation_of_plasmon_and_onset": "along a", "lowest_plasmon_eV": 11.34, "interband_onset_eV": null, "reflectance_percent": {"450 nm": 80, "550 nm": 80, "633 nm": 78, "650 nm": 77}, "permittivity_at_633_nm": {"ε1": -26, "ε2": 28}, "interband_ε2": {"0.5 eV": 90, "0.75 eV": 62, "1 eV": 42, "1.25 eV": 49, "1.5 eV": 39, "2 eV": 26, "3 eV": 8.0, "5 eV": 1.3}, "plasmonic_quality_−ε1/ε2_at_633_nm": 0.93, "colour_CIELAB": {"L*": 92, "a*": -1, "b*": -1, "C*": 1}, "sunlight_absorbed_by_an_opaque_piece_percent": 20, "daylight_through_a_10_nm_film_percent": 14, "width_of_hyperbolic_range_eV": 0.0, "absorption_of_a_small_sphere_in_water_um2_per_um3": {"400 to 700 nm": 7.5, "700 to 1350 nm": 2.5}, "mean_interband_ε2_from_800_to_2500_nm": 54}, "ground_state": {"method": "r²SCAN", "program": "dft", "energy_above_hull_meV_per_atom": 54, "magnetic_order": "none"}, "notes_on_the_results": {"notes": ["The free electrons' plasma energy is 6.42 eV (6.7 along a, 6.0 along b and 6.5 along c). The plasmon is given for light polarised along a, where the crystal conducts best. With the transitions between bands, the lowest plasmon lies at 11.34 eV, where that polarisation's ε₁ rises through zero and ε₂, with the free electrons' part, is 0.09.", "For light polarised along a, the ε₂ of the transitions between bands is already over 1 at 0.3 eV, the lowest energy that is looked at, so no onset is given. A clear window, in which it stays under 1 just above the plasmon, is looked for only where the plasmon lies under 5 eV.", "At 633 nm, depending on the polarisation, it reflects 80% along a, 79% along b and 74% along c, a contrast of 6 points.", "The absorption of a small sphere of it in water has no strong, clear peak between 0.5 and 5 eV, but rises to 125 μm² per μm³ by 5 eV. The sphere's plasmon needs ε₁ near −3.5 and a small ε₂.", "The remaining notes are on the crystal's structure and ground state.", "The crystal's relaxation began in space group C2/m with 11 atoms in the primitive cell, and ended within 0.03 Å of the higher symmetry of space group Cmmm."]}, "run_times": {"this_property": ["r²SCAN single point with independent-particle optics (11 atoms, 240 k-points, 60-point k-mesh for the optics, 138 bands, k·p interpolation between the k-points): 3.0 min on 4 vCPUs (Intel Xeon)."]}}